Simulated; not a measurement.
{"subject": "Diffusion of Cl in place of Sc, with one Sc vacancy, along the coincidence interface of Al3Sc(111) with O-terminated α-quartz SiO2(0001)", "series": ["Vacancies, alone or with a guest, diffusing along the coincidence interface of Al3Sc(111) with O-terminated α-quartz SiO2(0001), in which the moving element changes", "Diffusion of Cl in place of Sc, with one Sc vacancy, along interfaces of Al3Sc (L12), in which the liner or cap changes"], "method": "Plane-wave PAW r²SCAN, at a cutoff of 540 eV, with no spin–orbit coupling, zero-point energy, tunnelling or entropy. The periodic cell has 148 sites and one defect, 10.0 Å from its images. Its size is fixed, as are the atoms at its second interface, 15.5 Å away through the Al3Sc and 10.6 Å on the other side. The perfect crystal's cell has 108 sites, and meshes that are about as dense. A learned potential proposed the defect's forms and the hops between them, some of several atoms at once, from 4.5 Å into the Al3Sc, where heights are negative, to 1.0 Å beyond the interface. The guest wasn't tried on the sites of the SiO2 or inside that, where it may lie lower. An optimiser of ours then relaxed on r²SCAN's forces the forms that might be lowest, and the forms and saddles of the lowest routes, aiming at 0.03 eV/Å, on 4 k-points and with a Gaussian smearing of 0.25 eV. Those runs had no spin. It passed by those of the host's hops that the potential, corrected by the case's DFT results, put about 0.3 eV or more under their route's top. For some lesser hop it found only a path that stays under the route's top, and no saddle. Hops in which atoms pass from site to site in a ring round the cell, or that take an antisite about half its width from the rest of the defect, were left out. Each relaxed hop was traced from end to end, in steps that move no atom by more than about 1 Å, so a short one may have no points but its ends and its top. No frequencies were calculated. Each energy is a single point on 27 k-points, with a search for lower electronic states, extrapolated from a smearing of 0.15 eV. There the program solves a few k-points and interpolates to the rest, and the search's trials take a coarser mesh. The other methods are such single points on r²SCAN's deciding structures, on 27 k-points, scaled to their own volume of Al3Sc: PBEsol (510 eV, lengths × 0.9961) and RPBE (510 eV, lengths × 1.0128). Lengths, charges and moments are r²SCAN's. A route is a chain of hops that carries Cl on without end, at least partly along the named direction, and its migration barrier is its highest point over that defect's lowest form. A guest and its vacancy or extra atom travel together, within about half the cell's width, so routes on which they part are left out. Of the host's atoms only Sc was sent from site to site, so forms and routes with antisites weren't sought, though any that turned up count. They could raise or lower the barrier. Each migration barrier counts from the lowest state in its own cell, so where the interface binds the mover it can have a higher one than the crystal and still carry more.", "known_errors": "In random cases without a gap, a second search, twice as hard and on another potential, changed the easiest direction's value by 0.03 eV on average (2% of the mean value), and by over 0.1 eV in 4 of 32, and the other direction's by 0.02 eV on average (1% of the mean value), and by over 0.1 eV in 3 of 32. In tests, mostly of metals' grain boundaries, a new search in a cell of about twice the area changed the easiest direction's value by 0.15 eV on average (8% of the mean value), and by over 0.1 eV in 7 of 12, and the other direction's by 0.13 eV on average (6% of the mean value), and by over 0.1 eV in 3 of 11. One ordered boundary or interface at 0 K isn't a real one, which is more disordered and has many routes. ", "lab_check": "This sort missed its lab check, of activation energies along wires' interfaces. Differences between liners or caps were off by 0.39 eV, or 128% of their measured size. Real liners and caps are often amorphous, and ours are crystals.", "clean_interface": {"method": "r²SCAN", "surface_cells_of_wire_and_partner": [3, 4], "angle_between_their_shortest_lattice_vectors_deg": 30.0, "wire_strain_percent": 0, "partner_principal_strains_percent": [1.7, 1.7], "wire_thickness_A": 15.5, "partner_thickness_A": 10.6, "wire_atoms_in_a_full_layer": 12, "wire_atoms_added_at_the_interface": 8, "wires_outer_layers": [{"atoms": 8, "spacing_from_the_partners_first_layer_A": 1.27}], "pairs_across_the_interface": {"Al-O": {"shortest_A": 1.75, "within_2.24_A": {"pairs_per_nm2": 10.4, "mean_A": 1.86}}, "Al-Si": {"shortest_A": 2.98}, "Sc-O": {"shortest_A": 2.05, "within_2.83_A": {"pairs_per_nm2": 6.9, "mean_A": 2.21}}, "Sc-Si": {"shortest_A": 3.06, "within_3.37_A": {"pairs_per_nm2": 2.3, "mean_A": 3.07}}}, "work_of_parting_one_layer_within_the_wire_J_m2": 2.08, "partner": "Every layer of it has distorted, by 0.23 to 0.9 Å.", "found_by": "learned potentials' searches over translations and the number of the wire's formula units, with the lowest forms relaxed in r²SCAN. The orientation and termination were chosen, and the interface was kept sharp."}, "doubts": ["Some of these results are doubtful; see the notes after them."], "in_the_perfect_crystal": [{"defect": "Cl in place of Sc, with one Sc vacancy", "searched": {"PET-MAD": {"starts": 17, "forms": 38, "paths": 162}, "r²SCAN": {"forms": 9, "paths": 5}}, "forms": [{"form": "A", "Cl": {"neighbours_A": {"Al": [2.83, 2.84, 2.84, 2.85, 2.85, 2.86, 2.86, 2.86, 2.86, 2.88, 2.88, 2.88]}, "next_atom_beyond_those_A": 4.11, "Voronoi_volume_A3": 16.5, "from_the_nearest_Sc_site_A": 0.03, "Bader_charge_e": -1.07}, "emptiest_Sc_site_before_it_was_emptied": {"neighbours_A": {"Al": [2.89, 2.89, 2.89, 2.89, 2.89, 2.89, 2.89, 2.89, 2.89, 2.89, 2.89, 2.89]}, "next_atom_beyond_those_A": 4.09, "Voronoi_volume_A3": 17.1}, "nearest_atom_to_that_site_now_A": 2.81, "Cl_to_that_A": 7.11, "over_the_lowest_form_eV": {"r²SCAN": 0.0}}, {"form": "B", "Cl": {"neighbours_A": {"Al": [2.78, 2.79, 2.8, 2.8, 2.8, 2.86, 2.87, 2.93, 2.93, 2.94, 2.94, 3.01]}, "next_atom_beyond_those_A": 4.01, "Voronoi_volume_A3": 16.7, "from_the_nearest_Sc_site_A": 0.16, "Bader_charge_e": -1.07}, "emptiest_Sc_site_before_it_was_emptied": {"neighbours_A": {"Al": [2.89, 2.89, 2.89, 2.89, 2.89, 2.89, 2.89, 2.89, 2.89, 2.89, 2.89, 2.89]}, "next_atom_beyond_those_A": 4.09, "Voronoi_volume_A3": 17.1}, "nearest_atom_to_that_site_now_A": 2.8, "Cl_to_that_A": 5.61, "over_the_lowest_form_eV": {"r²SCAN": 0.05}}, {"form": "C", "Cl": {"neighbours_A": {"Al": [2.44, 2.46, 2.84, 2.86], "Sc": [2.71]}, "next_atom_beyond_those_A": 3.18, "Voronoi_volume_A3": 21.0, "from_the_nearest_Sc_site_A": 1.86, "Bader_charge_e": -1.05}, "antisites": ["Al on Sc, 4.1 Å from the empty site"], "atoms_between_sites": ["Cl"], "element_of_the_empty_site": "Sc", "emptiest_Sc_site_before_it_was_emptied": {"neighbours_A": {"Al": [2.89, 2.89, 2.89, 2.89, 2.89, 2.89, 2.89, 2.89, 2.89, 2.89, 2.89, 2.89]}, "next_atom_beyond_those_A": 4.09, "Voronoi_volume_A3": 17.1}, "nearest_atom_to_that_site_now_A": 0.1, "Cl_to_that_A": 3.43, "host_atoms_well_off_their_sites": 1, "over_the_lowest_form_eV": {"r²SCAN": 0.08}}, {"form": "D", "Cl": {"neighbours_A": {"Sc": [2.41], "Al": [2.66, 2.67, 2.69, 2.95, 2.95, 3.02, 3.03, 3.09, 3.14, 3.15]}, "next_atom_beyond_those_A": 3.21, "Voronoi_volume_A3": 16.8, "from_the_nearest_Sc_site_A": 0.46, "Bader_charge_e": -1.06}, "antisites": ["Al on Sc, 5.8 Å from the empty site", "Sc on Al, 2.9 Å from the empty site"], "element_of_the_empty_site": "Sc", "emptiest_Sc_site_before_it_was_emptied": {"neighbours_A": {"Al": [2.89, 2.89, 2.89, 2.89, 2.89, 2.89, 2.89, 2.89, 2.89, 2.89, 2.89, 2.89]}, "next_atom_beyond_those_A": 4.09, "Voronoi_volume_A3": 17.1}, "nearest_atom_to_that_site_now_A": 0.11, "Cl_to_that_A": 3.64, "host_atoms_well_off_their_sites": 2, "over_the_lowest_form_eV": {"r²SCAN": 2.02}}], "main_hops": [{"hop": 1, "between_forms": ["D", "one that isn't listed"], "atoms_that_move_A": [["Cl", 3.03]], "Cl_at_the_top": {"neighbours_A": {"Al": [2.25, 2.37, 2.38], "Sc": [2.37]}, "next_atom_beyond_those_A": 3.38, "Voronoi_volume_A3": 20.1, "Bader_charge_e": -1.21}, "top_over_the_lowest_form_eV": {"r²SCAN": 2.45}}, {"hop": 2, "between_forms": ["one that isn't listed", "one that isn't listed"], "atoms_that_move_A": [["Sc", 2.77], ["Cl", 1.6]], "Cl_at_the_top": {"neighbours_A": {"Al": [2.4, 2.41], "Sc": [2.43]}, "next_atom_beyond_those_A": 2.74, "Voronoi_volume_A3": 17.8, "Bader_charge_e": -1.15}, "top_over_the_lowest_form_eV": {"r²SCAN": 2.46}}, {"hop": 3, "between_forms": ["C", "D"], "atoms_that_move_A": [["Sc", 2.71], ["Cl", 1.59]], "Cl_at_the_top": {"neighbours_A": {"Sc": [2.45], "Al": [2.48, 2.49]}, "next_atom_beyond_those_A": 2.84, "Voronoi_volume_A3": 17.5, "Bader_charge_e": -1.09}, "top_over_its_two_ends_eV": {"r²SCAN": [2.44, 0.5]}, "top_over_the_lowest_form_eV": {"r²SCAN": 2.52}}], "lowest_route_in_any_direction": {"hops_in_a_repeat": 16, "repeat_A": 4.09, "highest_hop": 3, "migration_barrier_eV": {"r²SCAN": 2.52, "PBEsol": 2.56, "RPBE": 2.34}}}], "at_the_interface": [{"defect": "Cl in place of Sc, with one Sc vacancy", "searched": {"PET-MAD": {"starts": 52, "forms": 111, "paths": 358}, "r²SCAN": {"forms": 39, "paths": 9, "further_tops_looked_at": 17}}, "forms": [{"form": "A", "Cl": {"height_A": -0.39, "neighbours_A": {"Al": [2.34, 2.4]}, "next_atom_beyond_those_A": 2.78, "Voronoi_volume_A3": 19.4, "from_the_nearest_Sc_site_A": 1.47}, "emptiest_Sc_site_before_it_was_emptied": {"height_A": -0.59, "neighbours_A": {"O": [2.06, 2.2]}, "next_atom_beyond_those_A": 2.79, "Voronoi_volume_A3": 18.4}, "nearest_atom_to_that_site_now_A": 1.98, "Cl_to_that_A": 2.99, "host_atoms_well_off_their_sites": 2, "over_the_lowest_form_eV": {"r²SCAN": 0.0}}, {"form": "B", "Cl": {"height_A": -0.85, "neighbours_A": {"Al": [2.36], "Sc": [2.48]}, "next_atom_beyond_those_A": 2.88, "Voronoi_volume_A3": 20.9, "from_the_nearest_Sc_site_A": 1.91}, "emptiest_Sc_site_before_it_was_emptied": {"height_A": -3.15, "neighbours_A": {"Al": [2.68, 2.8, 2.82, 2.85, 2.86, 2.88, 2.88, 2.89, 2.89, 2.92, 2.95]}, "next_atom_beyond_those_A": 3.87, "Voronoi_volume_A3": 17.1}, "nearest_atom_to_that_site_now_A": 2.33, "Cl_to_that_A": 5.4, "over_the_lowest_form_eV": {"r²SCAN": 1.15}}, {"form": "C", "Cl": {"height_A": -1.14, "neighbours_A": {"Al": [2.34, 2.69], "Sc": [2.62]}, "next_atom_beyond_those_A": 2.99, "Voronoi_volume_A3": 22.1, "from_the_nearest_Sc_site_A": 2.02}, "emptiest_Sc_site_before_it_was_emptied": {"height_A": -0.59, "neighbours_A": {"O": [2.06, 2.2]}, "next_atom_beyond_those_A": 2.79, "Voronoi_volume_A3": 18.4}, "nearest_atom_to_that_site_now_A": 1.4, "Cl_to_that_A": 2.68, "host_atoms_well_off_their_sites": 2, "over_the_lowest_form_eV": {"r²SCAN": 1.25}}, {"form": "D", "Cl": {"height_A": -0.76, "neighbours_A": {"Al": [2.37], "Sc": [2.48]}, "next_atom_beyond_those_A": 2.89, "Voronoi_volume_A3": 20.9, "from_the_nearest_Sc_site_A": 2.25}, "emptiest_Sc_site_before_it_was_emptied": {"height_A": -3.15, "neighbours_A": {"Al": [2.68, 2.8, 2.82, 2.85, 2.86, 2.88, 2.88, 2.89, 2.89, 2.92, 2.95]}, "next_atom_beyond_those_A": 3.87, "Voronoi_volume_A3": 17.1}, "nearest_atom_to_that_site_now_A": 1.73, "Cl_to_that_A": 5.08, "host_atoms_well_off_their_sites": 1, "over_the_lowest_form_eV": {"r²SCAN": 1.38}}, {"form": "E", "Cl": {"height_A": -0.22, "neighbours_A": {"Al": [2.21, 2.39]}, "next_atom_beyond_those_A": 2.85, "Voronoi_volume_A3": 18.9, "from_the_nearest_Sc_site_A": 1.41}, "emptiest_Sc_site_before_it_was_emptied": {"height_A": -3.15, "neighbours_A": {"Al": [2.68, 2.8, 2.82, 2.85, 2.86, 2.88, 2.88, 2.89, 2.89, 2.92, 2.95]}, "next_atom_beyond_those_A": 3.87, "Voronoi_volume_A3": 17.1}, "nearest_atom_to_that_site_now_A": 2.08, "Cl_to_that_A": 3.68, "over_the_lowest_form_eV": {"r²SCAN": 2.77}}], "main_hops": [{"hop": 1, "between_forms": ["E", "B"], "atoms_that_move_A": [["Cl", 3.21]], "Cl_at_the_top": {"height_A": -0.84, "neighbours_A": {"Al": [2.22, 2.44]}, "next_atom_beyond_those_A": 2.83, "Voronoi_volume_A3": 22.0}, "top": "A saddle that converged only to 0.23 eV/Å.", "top_over_its_two_ends_eV": {"r²SCAN": [0.34, 1.96]}, "top_over_the_lowest_form_eV": {"r²SCAN": 3.11}}, {"hop": 2, "between_forms": ["C", "D"], "atoms_that_move_A": [["Sc", 4.02], ["Al", 1.85], ["O", 0.9]], "Sc_at_the_top": {"height_A": -1.93, "neighbours_A": {"O": [2.53], "Al": [2.64, 2.74, 2.74, 2.76, 2.96, 3.18]}, "next_atom_beyond_those_A": 3.46, "Voronoi_volume_A3": 19.8}, "top_over_its_two_ends_eV": {"r²SCAN": [1.88, 1.75]}, "top_over_the_lowest_form_eV": {"r²SCAN": 3.13}}], "lowest_route_along_[10-1]": {"highest_hop": 2, "migration_barrier_eV": {"r²SCAN": 3.13, "PBEsol": 3.0, "RPBE": 2.95}}, "lowest_route_along_[-12-1]": {"highest_hop": 2, "migration_barrier_eV": {"r²SCAN": 3.13, "PBEsol": 3.0, "RPBE": 2.95}}}], "result": {"in the perfect crystal": {"migration_barrier_eV": {"r²SCAN": 2.52, "PBEsol": 2.56, "RPBE": 2.34}}, "along [10-1]": {"migration_barrier_eV": {"r²SCAN": 3.13, "PBEsol": 3.0, "RPBE": 2.95}}, "along [-12-1]": {"migration_barrier_eV": {"r²SCAN": 3.13, "PBEsol": 3.0, "RPBE": 2.95}}, "easiest_top_over_the_lowest_state_in_the_perfect_crystal_eV": {"r²SCAN": -2.13, "PBEsol": -1.47, "RPBE": -1.67}, "easiest_direction_less_the_perfect_crystal_eV": {"r²SCAN": 0.61, "PBEsol": 0.44, "RPBE": 0.61}, "with_the_segregation_energy_counted": {"about": "That difference plus the segregation energy is the change in the activation energy of the flux that this defect carries, while it's dilute and in equilibrium with the perfect crystal. A strongly bound one soon fills its sites, and then gains less. Another defect may carry more.", "easiest_direction_less_the_perfect_crystal_eV": {"r²SCAN": -4.65, "PBEsol": -4.03, "RPBE": -4.0}, "agreement": "The methods agree on the sign. In r²SCAN, PBEsol and RPBE that flux has a lower activation energy along the interface. They span 0.65 eV, or 14% of the largest."}, "log10_rates": {"about": "The common logarithm of (kT/h) exp(−E/kT), per second, with that migration barrier as E. The prefactor is assumed, and entropies and correlation are left out, so it may be off by a few powers of ten. It's for a defect that is already there.", "at_100_C": {"easiest direction": {"r²SCAN": -29.4, "PBEsol": -27.6, "RPBE": -27.0, "spread": 2.4}, "perfect crystal": {"r²SCAN": -21.1, "PBEsol": -21.7, "RPBE": -18.7, "spread": 3.0}}, "at_400_C": {"easiest direction": {"r²SCAN": -10.3, "PBEsol": -9.3, "RPBE": -8.9, "spread": 1.4}, "perfect crystal": {"r²SCAN": -5.7, "PBEsol": -6.0, "RPBE": -4.4, "spread": 1.6}}}}, "structures": {"of": "Cl in place of Sc, with one Sc vacancy, at the interface, relaxed in r²SCAN", "cell_A": [[8.6688, 5.0049, 0.0], [-8.6688, 5.0049, 0.0], [-0.9895, 0.6145, 26.0755]], "interface_at_z_A": 13.04, "symbols": "Al Al Al Al Al Al Al Al Al Si Si Si Si O O O O O O O O Sc Sc Sc Al Al Al Al Al Al Al Al Al Al Al Al Al Al Al Al Al Al Al Al Al Al Al Al Al Al Al Al Al Al Al Al Al Al Al Al Al Al Al Al Al Al Al Al Al O O O O O O O O Si Si Si Si O O O O O O O O Si Si Si Si O O O O O O O O Si Si Si Si O O O O O O O O Si Si Si Si O O O O O O O O Al Al Al Al Al Al Sc Sc Sc Sc Sc Sc Sc Sc Sc Sc Sc Sc Sc Sc Sc Cl", "lowest_form_A": [[-0.45, 3.31, 24.2], [0.95, 0.93, 24.43], [4.86, -1.76, 24.42], [5.02, 3.24, 24.4], [6.53, 0.67, 23.71], [2.22, 3.28, 23.62], [2.31, 8.43, 23.85], [3.84, 5.72, 24.38], [-0.73, 8.46, 24.28], [2.35, 1.06, 21.57], [6.81, -1.49, 21.54], [7.24, 3.11, 21.75], [2.38, 6.01, 21.69], [2.1, 2.58, 21.96], [6.52, -0.01, 22.06], [7.32, 4.43, 22.68], [1.9, 7.37, 22.42], [2.56, 5.07, 23.05], [7.75, 2.05, 22.97], [7.21, -2.46, 22.8], [2.21, 0.18, 22.99], [6.62, 5.9, 24.07], [3.77, 0.8, 24.43], [0.77, 5.94, 24.16], [3.24, 1.0, 0.59], [4.7, -1.46, 0.64], [0.34, 1.06, 0.52], [0.35, 6.04, 0.5], [1.82, 3.59, 0.51], [6.12, 1.06, 0.63], [6.17, 6.02, 0.58], [7.55, 3.56, 0.48], [3.31, 6.02, 0.43], [6.14, -0.66, 2.91], [7.58, -3.14, 2.87], [3.22, -0.66, 2.91], [3.22, 4.37, 2.91], [4.68, 1.85, 2.95], [0.34, 4.37, 2.86], [0.35, 9.38, 2.88], [1.79, 6.86, 2.88], [6.13, 4.37, 2.94], [0.34, 2.69, 5.26], [1.79, 0.18, 5.27], [6.12, -2.32, 5.26], [6.12, 2.69, 5.28], [7.57, 0.19, 5.27], [3.22, 2.69, 5.28], [3.23, 7.69, 5.28], [4.67, 5.2, 5.28], [0.35, 7.69, 5.27], [3.24, 1.01, 7.64], [4.66, -1.5, 7.65], [0.33, 0.99, 7.62], [0.35, 6.02, 7.64], [1.78, 3.54, 7.63], [6.1, 1.02, 7.64], [6.1, 6.02, 7.62], [7.57, 3.52, 7.64], [3.23, 6.02, 7.66], [6.07, -0.6, 9.94], [7.58, -3.23, 9.9], [3.26, -0.61, 10.14], [3.2, 4.37, 10.08], [4.64, 1.84, 10.04], [0.35, 4.36, 10.0], [0.32, 9.34, 10.06], [1.79, 6.82, 10.14], [6.17, 4.35, 10.05], [4.13, 3.05, 13.3], [-0.13, 5.57, 13.49], [-0.19, 0.63, 13.47], [3.8, -2.24, 13.73], [1.2, 3.23, 13.41], [5.71, 0.91, 13.62], [5.37, 5.66, 13.52], [1.12, 8.33, 13.42], [0.61, 4.41, 14.4], [4.71, 1.88, 14.36], [4.83, 6.82, 14.5], [0.29, 9.44, 14.38], [3.43, 1.06, 14.92], [8.36, -1.3, 15.51], [7.77, 3.51, 15.0], [4.18, 6.07, 15.78], [1.86, 5.13, 15.08], [5.35, 2.71, 15.59], [5.95, -2.26, 15.22], [1.17, -0.0, 15.61], [2.57, 0.54, 16.2], [6.99, -1.72, 16.29], [6.72, 3.27, 16.21], [2.78, 5.58, 16.32], [2.4, 1.76, 17.24], [6.46, -0.37, 17.02], [6.42, 4.66, 16.96], [2.09, 6.84, 17.08], [3.06, 4.34, 17.3], [7.27, 2.16, 17.27], [7.29, -2.86, 17.4], [3.23, -0.72, 16.97], [2.77, 3.03, 18.18], [7.02, 0.76, 18.04], [6.98, 5.7, 18.06], [2.78, 8.05, 17.91], [4.08, 2.74, 19.09], [-0.22, 5.29, 18.64], [-0.31, 10.09, 18.6], [4.12, 7.52, 18.63], [1.52, 3.35, 19.12], [5.93, 0.91, 19.23], [5.93, 5.81, 19.29], [1.73, 8.48, 19.04], [0.46, 4.37, 19.78], [4.92, 1.8, 20.11], [4.82, 6.82, 19.89], [0.54, 9.32, 19.72], [3.84, 0.87, 20.93], [-0.65, 3.46, 20.48], [-0.38, 8.27, 20.54], [3.71, 6.03, 20.79], [1.16, 5.38, 20.85], [5.79, 2.72, 21.14], [5.49, -2.1, 20.84], [1.2, 0.44, 20.64], [0.26, 7.06, 12.38], [4.99, 4.45, 12.37], [2.75, 8.26, 12.47], [6.91, 0.5, 12.45], [2.62, 2.88, 12.26], [0.24, 1.9, 12.37], [1.81, 8.48, 0.45], [7.58, -1.41, 0.4], [4.66, 3.5, 0.65], [4.67, 6.84, 2.91], [1.79, 1.87, 2.9], [7.58, 1.88, 2.9], [7.57, 5.19, 5.26], [4.67, 0.18, 5.28], [1.79, 5.2, 5.26], [1.8, 8.51, 7.67], [7.56, -1.49, 7.61], [4.66, 3.53, 7.65], [4.66, 6.84, 10.06], [1.75, 1.83, 9.93], [7.54, 1.84, 9.99], [-1.77, 3.17, 12.65]], "top_of_the_easiest_route_A": [[-0.45, 3.31, 24.2], [0.95, 0.93, 24.43], [4.86, -1.76, 24.42], [5.02, 3.24, 24.4], [6.53, 0.67, 23.71], [2.22, 3.28, 23.62], [2.31, 8.43, 23.85], [3.84, 5.72, 24.38], [-0.73, 8.46, 24.28], [2.35, 1.06, 21.57], [6.81, -1.49, 21.54], [7.24, 3.11, 21.75], [2.38, 6.01, 21.69], [2.1, 2.58, 21.96], [6.52, -0.01, 22.06], [7.32, 4.43, 22.68], [1.9, 7.37, 22.42], [2.56, 5.07, 23.05], [7.75, 2.05, 22.97], [7.21, -2.46, 22.8], [2.21, 0.18, 22.99], [6.62, 5.9, 24.07], [3.77, 0.8, 24.43], [0.77, 5.94, 24.16], [3.31, 1.01, 0.6], [4.78, -1.45, 0.66], [0.41, 1.06, 0.53], [0.44, 6.03, 0.52], [1.91, 3.58, 0.5], [6.21, 1.06, 0.61], [6.25, 6.02, 0.58], [7.62, 3.56, 0.48], [3.38, 6.02, 0.44], [6.28, -0.66, 2.91], [7.72, -3.13, 2.87], [3.37, -0.66, 2.92], [3.36, 4.38, 2.92], [4.83, 1.84, 2.96], [0.49, 4.37, 2.87], [0.5, 9.38, 2.87], [1.94, 6.87, 2.88], [6.28, 4.37, 2.93], [0.55, 2.69, 5.28], [1.99, 0.17, 5.26], [6.32, -2.31, 5.27], [6.33, 2.69, 5.27], [7.79, 0.18, 5.24], [3.43, 2.69, 5.31], [3.44, 7.68, 5.29], [4.87, 5.2, 5.3], [0.54, 7.7, 5.25], [3.41, 1.02, 7.7], [4.93, -1.49, 7.73], [0.61, 1.01, 7.64], [0.61, 6.0, 7.64], [2.04, 3.49, 7.8], [6.43, 1.05, 7.56], [6.37, 6.04, 7.68], [7.85, 3.58, 7.61], [3.49, 6.0, 7.74], [6.54, -0.55, 10.06], [8.04, -3.2, 9.89], [3.52, -0.74, 9.92], [3.52, 4.33, 10.22], [5.09, 1.74, 9.73], [0.67, 4.36, 10.0], [0.73, 9.4, 10.02], [2.11, 6.78, 10.16], [6.49, 4.4, 10.03], [2.83, 3.24, 14.2], [-1.05, 6.09, 14.38], [-0.69, 0.26, 13.39], [3.47, -2.01, 13.54], [0.7, 4.84, 13.33], [4.51, 1.75, 12.88], [5.19, 5.97, 13.45], [0.8, 8.08, 13.5], [-0.18, 4.8, 14.76], [4.08, 2.25, 14.38], [4.28, 6.9, 14.38], [0.16, 9.28, 14.45], [3.72, 0.95, 15.28], [7.68, -1.58, 15.04], [7.83, 3.66, 15.5], [3.23, 5.93, 15.15], [0.88, 4.94, 15.96], [5.33, 2.98, 15.13], [5.2, -2.39, 15.52], [1.23, 0.21, 15.2], [2.5, 0.45, 16.19], [6.59, -1.98, 16.2], [6.48, 3.17, 16.23], [2.38, 5.35, 16.37], [2.24, 1.56, 17.36], [6.4, -0.69, 17.16], [6.08, 4.39, 17.22], [2.19, 6.53, 17.47], [3.1, 4.07, 17.07], [6.81, 1.89, 17.13], [7.14, -3.2, 17.11], [2.88, -0.97, 16.85], [2.7, 2.93, 18.13], [6.83, 0.57, 18.05], [6.86, 5.53, 18.05], [2.75, 7.93, 18.0], [3.97, 2.66, 19.11], [-0.37, 5.38, 18.7], [-0.37, 9.97, 18.55], [4.19, 7.66, 18.67], [1.46, 3.47, 19.0], [5.77, 0.75, 19.25], [5.96, 5.86, 19.36], [1.74, 8.44, 19.14], [0.42, 4.43, 19.75], [4.87, 1.76, 20.12], [4.82, 6.86, 19.91], [0.54, 9.32, 19.72], [3.85, 0.85, 21.01], [-0.66, 3.46, 20.46], [-0.37, 8.28, 20.57], [3.69, 6.04, 20.76], [1.15, 5.38, 20.86], [5.81, 2.7, 21.09], [5.46, -2.1, 20.92], [1.2, 0.49, 20.6], [-0.17, 6.55, 12.86], [6.27, 4.92, 12.65], [2.3, 8.42, 12.34], [6.0, 2.33, 12.06], [1.86, 3.59, 12.8], [0.37, 1.19, 12.23], [1.88, 8.48, 0.44], [7.65, -1.41, 0.4], [4.75, 3.5, 0.66], [4.82, 6.85, 2.93], [1.94, 1.87, 2.92], [7.72, 1.88, 2.89], [7.76, 5.21, 5.25], [4.88, 0.17, 5.3], [1.99, 5.2, 5.28], [2.03, 8.48, 7.6], [7.8, -1.47, 7.6], [4.96, 3.55, 7.62], [5.04, 6.86, 10.22], [2.72, 1.62, 11.1], [7.92, 1.9, 9.96], [-2.55, 3.5, 12.04]]}, "notes_on_the_results": {"doubts": ["For Cl in place of Sc, with one Sc vacancy, at the interface: at its highest point in either direction the two sides have sheared by 0.5 Å, which one defect couldn't do to a wide interface, so that barrier may depend on the cell's width.", "For Cl in place of Sc, with one Sc vacancy, at the interface: the host can rebuild around it into a structure that is 0.08 eV lower in r²SCAN, at the relaxations' settings. That was set aside, so its forms here are only metastable, and a route through rebuilt ones might have a lower top.", "For Cl in place of Sc, with one Sc vacancy, in the perfect crystal: its route in any direction passes a form with an atom on another element's site, and such routes weren't sought systematically.", "At the interface a lone Sc vacancy's lowest route passes through antisites in r²SCAN. Those weren't sought systematically beside the guest, so the guest's barrier may be too high, and its values don't compare with that vacancy's.", "In the perfect crystal a lone Sc vacancy's lowest route passes through antisites in r²SCAN. Those weren't sought systematically beside the guest, so the guest's barrier may be too high, and its values don't compare with that vacancy's."]}, "run_times": ["search for forms and paths on the learned potential PET-MAD (147 atoms): 13,318 s on 16 vCPUs (AMD EPYC).", "r²SCAN relaxations of forms, paths and saddles in the DFT code, 18 runs (147 atoms): 13 to 458 s each on one H100.", "force constants on the learned potential PET-MAD, from which DFT's optimiser starts, 14 runs (147 atoms): 35 to 395 s each on 8 vCPUs (AMD EPYC, Intel Xeon).", "search for forms and paths on the learned potential PET-MAD, 21 runs (107 to 147 atoms): 18 to 5,094 s each on 8 vCPUs (AMD EPYC, Intel Xeon).", "r²SCAN single point, with a search for lower electronic states, in the DFT code, 7 runs (147 atoms): 39 to 58 s each on one H100.", "PBEsol stresses of the perfect crystal, for its lattice, in the DFT code (4 atoms): 5 s on 16 vCPUs (AMD EPYC).", "PBEsol single point, with a search for lower electronic states, in the DFT code, 3 runs (147 atoms): 19 to 23 s each on one H100.", "RPBE stresses of the perfect crystal, for its lattice, in the DFT code (4 atoms): 5 s on 16 vCPUs (AMD EPYC).", "RPBE single point, with a search for lower electronic states, in the DFT code, 3 runs (147 atoms): 20 to 21 s each on one H100.", "r²SCAN single point, with a search for lower electronic states, in the DFT code (148 atoms): 692 s on 16 vCPUs (AMD EPYC).", "PBEsol single point, with a search for lower electronic states, in the DFT code (148 atoms): 256 s on 16 vCPUs (AMD EPYC).", "RPBE single point, with a search for lower electronic states, in the DFT code (148 atoms): 283 s on 16 vCPUs (AMD EPYC).", "r²SCAN relaxations of forms, paths and saddles in the DFT code, 12 runs (107 atoms): 190 to 919 s each on 8 vCPUs (AMD EPYC 9755).", "r²SCAN single point, with a search for lower electronic states, in the DFT code, 8 runs (107 to 108 atoms): 396 to 543 s each on 8 vCPUs (AMD EPYC, AMD EPYC 9755).", "PBEsol single point, with a search for lower electronic states, in the DFT code, 5 runs (107 to 108 atoms): 158 to 198 s each on 8 vCPUs (AMD EPYC, AMD EPYC 9755).", "RPBE single point, with a search for lower electronic states, in the DFT code, 5 runs (107 to 108 atoms): 138 to 290 s each on 8 vCPUs (AMD EPYC, AMD EPYC 9755)."]}